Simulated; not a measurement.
{"formula": "FeTe6O13", "space_group": "P-1", "property": "magnetic ground state among collinear orders", "method": {"name": "r²SCAN+U (U = 2.5 eV on Fe)", "program": "dft", "known_error": "On oxides and halides with a U in our tests, it told rightly whether a magnet has a net moment or is an antiferromagnet in 158 of 184, missed measured ordered moments by 0.3 μB on average, and gave an order to 10 of 11 that really have none. Its competing phases and elements may have used one too. Put on one zero, their energies agreed within 0.13 meV per atom in nine of ten, but about one magnetic run in fifty ended in another state."}, "notes": ["The moments are spins alone, and a site's is that within a sphere whose radius is about 0.4 of its atom's shortest bond.", "The values with spin–orbit coupling rest on a further run, with no atom moved and the spins started along c. All the others leave it out.", "The crystal's structure is within 0.1 Å of space group R-3.", "In our tests on oxides, the gap in r²SCAN with a U missed measured ones by 0.5 eV on average, and was about as often too wide as too narrow.", "With a U, an order of the d orbitals can distort a crystal far more than it really does."], "caution": "Some of these results are doubtful; see the notes after them.", "values": {"magnetic_order": "antiferromagnetic", "kind_of_order_is_decided_in_this_method": true, "net_moment_μB_per_formula_unit": 0.0, "site_moments_μB": {"Fe": [3.48, -3.48]}, "with_spin_orbit": {"sizes_of_spin_moments_μB": {"Fe": 3.48}}, "without_it_on_the_same_k_points": {"sizes_of_spin_moments_μB": {"Fe": 3.48}}, "list_of_orders": [{"order": "the ground state's order (spins opposed in all of the Fe–Fe pairs at 6.58 Å, all at 6.60 Å and all at 6.85 Å)", "energy_meV_per_magnetic_atom": -3.8}, {"order": "spins opposed in none of the Fe–Fe pairs at 6.58 Å, none at 6.60 Å and all at 6.85 Å", "energy_meV_per_magnetic_atom": -2.6}, {"order": "spins opposed in all of the Fe–Fe pairs at 6.58 Å, half at 6.60 Å and all at 6.85 Å", "energy_meV_per_magnetic_atom": -2.6}, {"order": "spins opposed in none of the Fe–Fe pairs at 6.58 Å, all at 6.60 Å and half at 6.85 Å", "energy_meV_per_magnetic_atom": -2.6}, {"order": "parallel spins", "energy_meV_per_magnetic_atom": 0}]}, "structure": {"cell": {"a": 8.692, "b": 8.721, "c": 8.731, "alpha": 71.92, "beta": 72.01, "gamma": 72.11}, "sites": [["Fe", "2i", 0.2431, 0.2422, 0.2428], ["Te", "2i", 0.031, 0.9209, 0.3229], ["Te", "2i", 0.0777, 0.6773, 0.9706], ["Te", "2i", 0.1668, 0.4871, 0.5575], ["Te", "2i", 0.3248, 0.0295, 0.9202], ["Te", "2i", 0.4418, 0.8331, 0.5135], ["Te", "2i", 0.4876, 0.5577, 0.1663], ["O", "2i", 0.0441, 0.383, 0.1342], ["O", "2i", 0.101, 0.4224, 0.3973], ["O", "2i", 0.11, 0.8751, 0.8008], ["O", "2i", 0.1257, 0.1986, 0.8887], ["O", "2i", 0.1366, 0.0418, 0.3837], ["O", "2i", 0.1972, 0.699, 0.4453], ["O", "2i", 0.2003, 0.8889, 0.1253], ["O", "2i", 0.3001, 0.5551, 0.8045], ["O", "2i", 0.385, 0.1357, 0.0405], ["O", "2i", 0.3973, 0.1011, 0.422], ["O", "2i", 0.4118, 0.4112, 0.4109], ["O", "2i", 0.4213, 0.3975, 0.1016], ["O", "2i", 0.446, 0.196, 0.6983]], "relaxed_in": "r²SCAN+U (U = 2.5 eV on Fe)", "starting_structure": "a calculated one from the Materials Project"}, "ground_state": {"method": "r²SCAN+U", "program": "dft", "energy_above_hull_meV_per_atom": 2}, "notes_on_the_results": {"notes": ["By their coarse meshes of k-points, the list's energies can be several meV off.", "The crystal's relaxation began in space group R-3 with 40 atoms in the primitive cell, and didn't keep that symmetry.", "Spins are opposed in all of the Fe–Fe pairs at 6.58 Å and in all at 6.60 Å. The spins form alternating (001) layers, 3.9 to 4.1 Å apart. With its spins parallel, the net moment is 4.00 μB per formula unit, which counts the spin outside the spheres too.", "This is the lowest state found from 17 collinear starts. The list's distances and energies, per Fe, are from rougher runs with fewer k-points, on the structure relaxed from parallel spins. With the full k-points, and relaxed only where that promised a gain, this state lies 3.9 meV per Fe below parallel spins. Relaxing this order promised next to no gain, so its structure is the one to which the parallel start relaxed. The list leaves out further states, from −2.5 up.", "The electrons with a U may settle in several states, and this is the lowest that a search found in this cell. The orbitals with a U have less symmetry than the starting structure, and the atoms were free to follow."]}}